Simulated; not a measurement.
{"formula": "Cu3Ag2In8", "space_group": "Cmmm", "property": "plasma frequency and Fermi velocity", "method": {"name": "r²SCAN", "program": "The DFT code and BoltzTraP2 26.3.1", "known_error": "In our tests on 28 metals, its plasma frequencies missed the measured ones by 13% in the median and were mostly too high, most of all in the magnets Fe and FeSn, at 1.7 and 2.6 times the measured."}, "notes": ["BoltzTraP2 interpolated the bands from 11780 irreducible k-points. The sums over the Fermi surface are at 300 K, without spin–orbit coupling. The plasma frequency is Drude's, unscreened. All electrons are taken to have one mean free path λ, which isn't calculated. Correlations that make electrons heavier are left out."], "structure": {"cell": {"a": 9.059, "b": 13.321, "c": 4.545}, "sites": [["Cu", "2a", 0, 0, 0], ["Cu", "4h", 0.247, 0, 0.5], ["Ag", "4i", 0, 0.2513, 0], ["In", "4j", 0, 0.1247, 0.5], ["In", "4j", 0, 0.3838, 0.5], ["In", "8p", 0.2448, 0.3801, 0]], "relaxed_in": "r²SCAN", "starting_structure": "a calculated one from the Alexandria database"}, "values": {"plasma_frequency_eV": 6.61, "rms_fermi_velocity_1e5_m_per_s": 10.4, "resistivity_times_mean_free_path_1e-16_ohm_m2": 12.5, "lowest_plasma_frequency_eV": 6.22, "highest_plasma_frequency_eV": 6.85, "resistivity_times_mean_free_path_along_best_axis_1e-16_ohm_m2": 12.1, "resistivity_times_mean_free_path_along_worst_axis_1e-16_ohm_m2": 13.5}, "ground_state": {"method": "r²SCAN", "program": "dft", "energy_above_hull_meV_per_atom": 73, "magnetic_order": "none"}, "notes_on_the_results": {"notes": ["The plasma frequency is 6.85 eV along c, 6.76 along a and 6.22 along b, with a root mean square of 6.61. On their own k-mesh, these sums have 0.33 states per eV and atom at the Fermi level.", "The resistivity times λ is 12.1 × 10⁻¹⁶ Ω m² along c, 12.2 along a and 13.5 along b, with a harmonic mean of 12.5.", "The remaining notes are on the crystal's structure and ground state.", "The crystal's relaxation began in space group P2/m with 13 atoms in the primitive cell, and ended within 0.03 Å of the higher symmetry of space group Cmmm."]}, "run_times": {"this_property": ["r²SCAN single point with band energies, 26 runs (13 atoms, 144 k-points): from 25 s (bands at 222 k-points) to 2.6 min (bands at 1,034 k-points) on 16 vCPUs, summing to 28 min.", "BoltzTraP2, band interpolation and Boltzmann transport, 4 runs (13 atoms, 9 bands): from 16 s (78 irreducible k-points) to 36 s (1,552 irreducible k-points) on 4 vCPUs (AMD EPYC), summing to 92 s.", "BoltzTraP2, band interpolation and Boltzmann transport, 2 runs (13 atoms, 9 bands): 86 s (4,137 irreducible k-points) and 7.0 min (11,780 irreducible k-points) on 32 vCPUs.", "Together these used 12 vCPU-hours."]}}